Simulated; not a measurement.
{"formula": "ScRe2", "space_group": "P6_3/mmc", "property": "electric field gradients and quadrupole couplings", "method": {"name": "r²SCAN", "program": "dft", "known_error": "In our tests on 74 crystals, 83 quadrupole couplings of various elements lay typically 10% from the measured ones, and within 25% four times in five, though small ones can be far off."}, "notes": ["The gradients are for atoms at rest. Vzz is the tensor's principal value of largest size. A coupling is the size of eQVzz/h, for the isotope's tabulated quadrupole moment Q (Stone, IAEA, INDC(NDS)-0833, 2021). A site's number counts its element's sites in the structure's order. The gradients are calculated with harder PAW data than usual, which can change the gradients at elements other than Re by about a tenth.", "Spin–orbit coupling is left out, which can move the gradients at and beside Re. In our tests it moved some heavy elements' by next to nothing, and Bi's in Bi₂Se₃ by over half."], "caution": "Some of these results are doubtful; see the notes after them.", "values": {"sites": {"Sc": {"Vzz_1e21_V_per_m2": 0.13, "asymmetry": 0.0, "isotope": "45Sc", "quadrupole_coupling_size_MHz": 0.689, "highest_NQR_line_MHz": 0.148}, "Re1": {"Vzz_1e21_V_per_m2": -34.3, "asymmetry": 0.0, "Vzz_axis": "along c", "isotope": "187Re", "quadrupole_coupling_size_MHz": 1608, "highest_NQR_line_MHz": 483}, "Re2": {"Vzz_1e21_V_per_m2": -17.7, "asymmetry": 0.63, "Vzz_axis": "at right angles to c", "isotope": "187Re", "quadrupole_coupling_size_MHz": 829, "highest_NQR_line_MHz": 233}}}, "structure": {"cell": {"a": 5.267, "c": 8.557}, "sites": [["Sc", "4f", "1/3", "2/3", 0.0622], ["Re", "2a", 0, 0, 0], ["Re", "6h", 0.8283, 0.6566, 0.25]], "relaxed_in": "r²SCAN", "starting_structure": "a measured one from the Crystallography Open Database"}, "ground_state": {"method": "r²SCAN", "program": "dft", "energy_above_hull_meV_per_atom": 0, "magnetic_order": "none"}, "notes_on_the_results": {"notes": ["By Löwdin's projections, Re1's d orbitals hold 6.04 electrons, and dxy + dx²−y² − (dxz + dyz)/2 − dz² is +0.06, with z along the axis of Vzz; Re2's d orbitals hold 6.02 electrons, and dxy + dx²−y² − (dxz + dyz)/2 − dz² is +0.13, with z along the axis of Vzz. These counts move charge from anions to cations, so they compare only between sites with like neighbours, and to about 0.03 electron. A positive imbalance makes Vzz more positive, but uneven p orbitals, which aren't counted, often outweigh it.", "At Sc, a coarser mesh of k-points may change the gradient by up to a quarter, or by 0.04 × 10²¹ V/m² where it is small."]}, "run_times": {"this_property": ["r²SCAN single point with electric field gradients (12 atoms, 1,152 k-points, 800 eV cutoff): 30 s on 16 vCPUs (AMD EPYC).", "r²SCAN single point with electric field gradients (12 atoms, 600 k-points, 800 eV cutoff): 66 s on 4 vCPUs (AMD EPYC).", "r²SCAN single point (12 atoms, 600 k-points): 25 s on 4 vCPUs (AMD EPYC).", "Together these used 14 vCPU-minutes."]}}